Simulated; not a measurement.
{"formula": "K4Nb6O17", "space_group": "Pnma", "property": "the electronic and static permittivities, Born charges and optical vibrations at Γ", "method": {"name": "the dielectric response, starting from the crystal as relaxed in BLYP", "program": "our DFT code", "run_in": "BLYP", "as_run": ["Our DFT code calculated the response to a field and the vibrations at Γ by perturbation theory in BLYP, for the relaxed crystal."], "by_quantity": ["birefringence: BLYP, of the electrons alone, at long wavelengths; in size", "refractive index: BLYP, of the electrons alone, at long wavelengths"], "in_general": "Perturbation theory gives the electronic permittivity and, except in most magnets, the Born charges. Where it can't take the ground state's functional, another stands in. Harmonic vibrations give the ions' part. Against measurements, r²SCAN's electronic permittivity was typically 5% off (HSE06's 2%), at worst 31% high or 66% low, and the top frequency 3%. Across 120 crystals, r²SCAN's static permittivity was typically 4% off below 20, and 21% above. Our DFT code gives the electrons' response and force constants. A repeat uses VASP. Our own scripts take slopes where runs give only forces or Berry phases, impose symmetry and sum rules, find the modes, and apply Gonze and Lee's formulas."}, "notes": ["Our DFT code calculated the response to a field and the vibrations at Γ by perturbation theory in BLYP, for the relaxed crystal."], "caution": "Some of these results are doubtful; see the notes after them.", "values": {"electronic_permittivity": 3.91, "static_permittivity": 29.2, "refractive_index": 1.976, "birefringence": 0.245, "lowest_optical_vibration_at_Γ_in_cm⁻¹": 16, "highest_vibration_at_Γ_without_the_longitudinal_shift_in_cm⁻¹": 870, "highest_vibration_at_Γ_with_the_longitudinal_shift_in_cm⁻¹": 884}, "structure": {"cell": {"a": 34.127, "b": 7.929, "c": 6.631}, "sites": [["K", "4c", 0.0178, 0.25, 0.2312], ["K", "4c", 0.0813, 0.25, 0.6685], ["K", "4c", 0.2183, 0.25, 0.315], ["K", "4c", 0.2813, 0.25, 0.8201], ["Nb", "4c", 0.4059, 0.25, 0.3462], ["Nb", "4c", 0.4505, 0.25, 0.8046], ["Nb", "8d", 0.1256, 0.0071, 0.2215], ["Nb", "8d", 0.1734, 0.0025, 0.7749], ["O", "4c", 0.0018, 0.25, 0.6381], ["O", "4c", 0.1198, 0.25, 0.1996], ["O", "4c", 0.1679, 0.25, 0.7567], ["O", "4c", 0.3437, 0.25, 0.2671], ["O", "4c", 0.3804, 0.25, 0.6834], ["O", "4c", 0.4301, 0.25, 0.0973], ["O", "4c", 0.454, 0.25, 0.5029], ["O", "8d", 0.0688, 0.5124, 0.2955], ["O", "8d", 0.108, 0.5138, 0.8965], ["O", "8d", 0.1489, 0.0025, 0.476], ["O", "8d", 0.1777, 0.0001, 0.071], ["O", "8d", 0.2235, 0.5232, 0.6976]], "relaxed_in": "BLYP", "starting_structure": "a measured one from the Crystallography Open Database"}, "notes_on_the_results": {"notes": ["Electronic permittivity ε∞, with the ions held: 3.30 along a, 4.25 along b and 4.17 along c, with a mean of 3.91. Well below the gap and above the vibrations, the mean gives a refractive index of 1.976, and the birefringence is 0.245.", "Born charges in e, as means over directions, with their range over an element's sites: K +1.29 to +1.31, Nb +4.82 to +6.40, O −3.20 to −1.80.", "Static permittivity, with the ions free and the cell held: 9.99 along a, 50.9 along b and 26.9 along c, with a mean of 29.2. Of the 25.3 that the ions add to the mean, 4.55 comes from the vibration at 143 cm⁻¹ (kinetic energy 48% O and 42% Nb) and 4.38 from that at 60 cm⁻¹ (60% K, 28% Nb and 12% O). The lowest vibration that adds 0.1 or more is at 57 cm⁻¹ (86% K), and adds 1.24. The polar vibrations' mean frequency, weighted by what each adds and taken over inverse squares, is 98 cm⁻¹.", "Optical vibrations at Γ, without the longitudinal shift, run from 16 to 870 cm⁻¹, and number 321. The lowest one's kinetic energy is 59% Nb, 31% O and 11% K, and the highest one's 85% O and 15% Nb. With the field that a long polar wave brings, the highest frequency in any direction is 884 cm⁻¹, and that vibration's kinetic energy is 91% O.", "The lowest frequency is too near zero to tell whether the crystal would distort, since for such a vibration a real one under 20 cm⁻¹ can't be told from an imaginary one."], "on_the_method": {"caveats": ["The lowest frequency is too near zero to tell whether the crystal would distort, since for such a vibration a real one under 20 cm⁻¹ can't be told from an imaginary one."]}}, "run_times": {"this_calculation": ["Our DFT code, BLYP DFPT Γ-point phonons, permittivity and Born charges with their ground state (108 atoms, 12 k-points, further k-points of its own for the field's response): 53 min on 16 vCPUs (AMD EPYC)."]}}